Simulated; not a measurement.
{"formula": "CoRu7", "space_group": "P-6m2", "property": "surface energy and work function", "of": {"face": "(0 0 0 1)", "terminations": ["4 Ru, with CoRu3 at 2.11 Å beneath it as cut", "CoRu3, with 4 Ru at 2.11 Å beneath it as cut"]}, "method": {"name": "r²SCAN on a slab", "program": "dft", "known_error": "In our r²SCAN tests on four faces of Fe and Ni, work functions were 0.25 to 1.0 eV too low, and Fe's mean surface energy matched measurement; other magnets' are untested."}, "notes": ["Those differ slightly, which adds to the error of any difference between the runs, and can by itself fail a check.", "The slab was started in the crystal's magnetic order, and no other was tried at the face.", "The surface stress is rough: in our test on one face of a metal, it went from 0.8 to 1.9 N/m with the mesh and the thickness.", "The moments are sizes, for each element's outermost atoms, however deep those lie. Each is within a sphere whose radius is about 0.4 of its atom's shortest bond, so a change in that bond at the face changes the value by that alone.", "The cut breaks 36.1 Ru–Ru (2.62 to 2.63 Å) and 12.0 Co–Ru (2.59 Å) bonds per nm², for the two new faces together.", "The slab's two sides differ, so its energy and stress are their means, and any pair of numbers is in the order of the terminations.", "The slab is bare and stoichiometric. A learned potential (PET-OMat) chose its cut and starting positions, from which r²SCAN relaxed it, with its middle held. A reconstruction may have been missed, and no other thickness was tried.", "The remaining notes are on the crystal's structure and ground state.", "r²SCAN puts the magnetic metals Cr, Fe and Co too low in energy beside many of their compounds, so one that has been made can seem unstable, most of all where that element is among its competing phases.", "r²SCAN can give a metal moments that are too large, or that the real one lacks, and can choose the wrong order."], "caution": "The crystal's structure or ground state is in some doubt; see the notes after the results.", "structure": {"cell": {"a": 5.368, "c": 4.224}, "sites": [["Co", "1a", 0, 0, 0], ["Ru", "1d", "1/3", "2/3", 0.5], ["Ru", "3j", 0.5001, 0.4999, 0], ["Ru", "3k", 0.838, 0.162, 0.5]], "relaxed_in": "r²SCAN", "starting_structure": "an ordered model of a disordered alloy, made by putting other elements into a structure from the Materials Project or the Crystallography Open Database and relaxing it with the learned potential PET-OMat", "slab": {"atoms": 48, "thickness_A": 12.7, "surface_cell": {"a": 5.37, "b": 9.3, "gamma": 90.0}}}, "values": {"mean_surface_energy_J_per_m2": 2.69, "work_function_eV": [5.0, 4.9], "mean_tensile_surface_stress_averaged_over_directions_N_per_m": 3.3, "outer_atoms_move_out_from_slab_middle_A": [{"Ru": -0.06}, {"Co": -0.08, "Ru": -0.07}], "moment_within_spheres_of_topmost_atoms_μB": [{"Co": 1.71}, {"Co": 1.83}], "their_moment_within_spheres_in_the_crystal_μB": [{"Co": 1.44}, {"Co": 1.44}]}, "ground_state": {"method": "r²SCAN", "program": "dft", "energy_above_hull_meV_per_atom": 77, "magnetic_order": "antiferromagnetic"}, "notes_on_the_results": {"notes": ["The remaining notes are on the crystal's structure and ground state.", "A non-collinear magnetic order, of which none was calculated, is likely to be lower."]}, "run_times": {"this_property": ["The learned potential PET-OMat, first guess at the structure, which DFT may not use (16 atoms): 8 s on 4 vCPUs (AMD EPYC).", "The learned potential PET-OMat, screening and relaxations of candidate slabs, 3 runs (at most 96 atoms): from 37 s (1 face) to 1.9 min (10 faces) on 16 vCPUs (Intel Xeon), summing to 3.2 min.", "r²SCAN relaxation in a fixed cell, 3 runs (spin-polarised, cell with vacuum): from 94 s (32 atoms, 63 k-points, 4 steps) to 3.9 min (48 atoms, 28 k-points, 5 steps) on 16 vCPUs, summing to 9.2 min.", "r²SCAN single point, 2 runs (spin-polarised, cell with vacuum): 9.3 min (32 atoms, 143 k-points) and 33 min (48 atoms, 66 k-points) on 16 vCPUs (AMD EPYC).", "r²SCAN single point (64 atoms, 48 k-points, spin-polarised, cell with vacuum): 37 min on 32 vCPUs (AMD EPYC).", "r²SCAN single point, 5 runs (spin-polarised): from 54 s (16 atoms, 1,001 k-points) to 7.8 min (64 atoms, 48 k-points, cell with vacuum) on 16 vCPUs, summing to 15 min.", "r²SCAN relaxation in a fixed cell, 2 runs (64 atoms, 24 k-points, spin-polarised, cell with vacuum, 4 steps): 1.7 h each on 16 vCPUs (AMD EPYC).", "Together these used 93 vCPU-hours.", "These runs were for 5 cuts of its faces together."]}}